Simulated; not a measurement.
{"formula": "RuTa2O7F", "space_group": "Cmmm", "property": "orbital make-up of the electronic states", "method": {"name": "r²SCAN, with Löwdin's projections of the states", "program": "our DFT code", "known_error": "In our tests on 61 crystals, our DFT code and VASP agreed within 0.05 eV on a centre and 1 point on a share nine times in ten, but another choice of orbitals often changes a share by 10 to 60% of itself, and typically moves a centre by 0.1 eV, or by 0.3 for an early metal's d and 0.7 for a metal's p."}, "notes": ["Our DFT code projects the states on free atoms' orbitals, made orthogonal by Löwdin's method, and our own script averages over energy, so counts and shares are approximate.", "A shell's centre is the mean energy of the middle 80% of its filled states, over all its element's atoms, and its marks are the means around their 10% and 90% points. Its count includes its share of the bonds, so a formally empty shell has one too.", "What a shell has below the lowest energy that is counted, as in the 2s bands of N, O and F, is left out, so its count can be short.", "Energies are from the valence-band top, and states are counted down to −12 eV. A shell may have gaps between its marks, so its centre is a mean and needn't be a level. Weight in a distant band can pull a mark far out, and the centre too.", "The shares of the highest filled and the lowest empty state are means over any states that are degenerate with them. Those within 0.3 eV can differ, since a flatter band nearby can outweigh that state.", "The rest of the states lies in shells that aren't named, such as most elements' outer s, or in no orbital, as between the atoms. Most metals' empty p shells aren't projected on, so their neighbours' counts and shares take in part of that weight.", "These states are calculated without spin–orbit coupling, which would split Ta 5d.", "The remaining notes are on the crystal's structure and ground state.", "The magnetic orders were compared without spin–orbit coupling, which is strong on Ru, and can change which is lowest.", "r²SCAN can choose the wrong magnetic order, or give one to a crystal that really has none."], "caution": "The crystal's structure or ground state is in some doubt; see the notes after the results.", "structure": {"cell": {"a": 6.441, "b": 10.538, "c": 3.794}, "sites": [["Ru", "2a", 0, 0, 0], ["Ta", "4i", 0, 0.3034, 0], ["O", "2d", 0, 0, 0.5], ["O", "4j", 0, 0.3201, 0.5], ["O", "8p", 0.1873, 0.1464, 0], ["F", "2b", 0.5, 0, 0]], "relaxed_in": "r²SCAN", "starting_structure": "a calculated one, made by putting other elements into a structure from the Materials Project or the Crystallography Open Database and relaxing it with the learned potential PET-OMat"}, "values": {"filled_shells": {"Ru 4d": {"electrons_per_atom": 5.5, "centre_eV": -4.51, "lower_mark_eV": -7.2, "upper_mark_eV": -0.8}, "Ta 5d": {"electrons_per_atom": 2.2, "centre_eV": -4.7, "lower_mark_eV": -7.0, "upper_mark_eV": -2.4}, "O 2p": {"electrons_per_atom": 4.8, "centre_eV": -3.33, "lower_mark_eV": -6.4, "upper_mark_eV": -1.2}, "F 2p": {"electrons_per_atom": 5.5, "centre_eV": -5.02, "lower_mark_eV": -7.1, "upper_mark_eV": -2.8}}, "shares_within_0.3_eV_of_the_valence_band_top_percent": {"O 2p": 62, "Ru 4d": 35, "Ta 5d": 1, "the rest": 2}, "shares_within_0.3_eV_of_the_conduction_band_bottom_percent": {"Ru 4d": 75, "O 2p": 17, "Ta 5d": 4, "F 2p": 1, "the rest": 4}, "shares_of_the_highest_filled_state_percent": {"O 2p": 64, "Ru 4d": 33, "Ta 5d": 1, "the rest": 2}, "shares_of_the_lowest_empty_state_percent": {"Ru 4d": 76, "O 2p": 15, "Ta 5d": 5, "the rest": 4}}, "ground_state": {"method": "r²SCAN", "program": "our DFT code", "energy_above_hull_meV_per_atom": 15, "magnetic_order": "antiferromagnetic"}, "notes_on_the_results": {"notes": ["The remaining notes are on the crystal's structure and ground state.", "Without a U, the gap in r²SCAN of a compound with moments on an open d shell can be several times too narrow."]}, "run_times": {"this_property": ["Our DFT code, r²SCAN single point with density of states (22 atoms, 6×6×6 k-mesh, 11×11×11 k-mesh for the density of states, spin-polarised): 62 s on 16 vCPUs (AMD EPYC)."]}}